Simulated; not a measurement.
{"formula": "Ti2Zn2Al", "space_group": "Cmmm", "property": "relaxed structure and formation energy", "method": {"name": "r²SCAN", "program": "dft", "known_error": "On alloys and other crystals with few anions or none in our tests, it missed measured formation enthalpies by 0.05 eV per atom and volumes by 1.5% on average. Its competing phases and elements may have used any of our builds. Put on one zero, their energies agreed within 0.13 meV per atom in nine of ten, but about one magnetic run in fifty ended in another state."}, "notes": ["A learned potential took the relaxation's first steps, and DFT finished it. No distortion of lower symmetry was looked for, except any that an order of spins or orbitals brings, so the crystal may be unstable against one.", "The hull is built from a list of measured and predicted phases of these elements, in the same method. Most of those were relaxed by a learned potential and then loosely by DFT, which in a few left the potential's cell as it was.", "In our tests the cohesive energies of 22 transition metals missed by 0.4 eV per atom on average, and a compound carries its elements' errors in proportion.", "The states at the Fermi level are averaged over about 0.1 eV.", "The formation energy is relative to ω-Ti (lower in r²SCAN than its usual form), hcp Zn and fcc Al.", "Our list of phases has no other structure of this formula, so none was compared.", "r²SCAN can give a metal moments that are too large, or that the real one lacks, and can choose the wrong order."], "caution": "Some of these results are doubtful; see the notes after them.", "values": {"formation_energy_eV_per_atom": -0.33, "energy_above_hull_meV_per_atom": 21, "cohesive_energy_eV_per_atom": 3.51, "band_gap_eV": 0.0, "states_at_fermi_level_per_eV_per_atom": 0.46, "unenhanced_sommerfeld_coefficient_mJ_per_K2_per_mol_of_atoms": 1.09, "density_g_per_cm3": 5.46, "volume_Å3_per_atom": 15.43, "magnetic_order": "ferromagnetic", "kind_of_order_is_decided_in_this_method": false, "net_moment_μB_per_formula_unit": 1.71, "dimensions_of_bonding": 3, "is_polar": false, "nearest_neighbours_Å": {"Zn–Zn": 2.45, "Zn–Al": 2.59, "Ti–Ti": 2.73}, "neighbours": {"Ti": "3 Ti (1 at 2.73 and 2 at 2.86 Å), 6 Zn (4 at 2.82 and 2 at 2.87 Å) and 4 Al at 2.88 Å", "Zn": "4 Zn (2 at 2.45 and 2 at 2.86 Å), 1 Al at 2.59 Å and 6 Ti (4 at 2.82 and 2 at 2.87 Å)", "Al": "2 Zn at 2.59 Å (180° apart), 2 Al at 2.86 Å and 8 Ti at 2.88 Å [cuboctahedron]"}, "lowest_mixture_of_other_formulas": [{"formula": "TiZn2", "space_group": "P6_3/mmc", "share_of_atoms": 0.6, "formation_energy_eV_per_atom": -0.29, "structure_is_from": "the Materials Project"}, {"formula": "TiAl", "space_group": "P4/mmm", "share_of_atoms": 0.4, "formation_energy_eV_per_atom": -0.444, "structure_is_from": "the Materials Project"}], "energy_above_that_mixture_meV_per_atom": 21}, "structure": {"cell": {"a": 4.186, "b": 12.892, "c": 2.859}, "sites": [["Ti", "4i", 0, 0.1058, 0], ["Zn", "4j", 0, 0.2991, 0.5], ["Al", "2c", 0.5, 0, 0.5]], "relaxed_in": "r²SCAN", "before_relaxation": {"source": "a calculated one from the Alexandria database", "space_group": "Cmmm", "cell": {"a": 4.208, "b": 12.927, "c": 2.862}, "sites": [["Ti", "4i", 0, 0.1086, 0], ["Zn", "4j", 0, 0.2998, 0.5], ["Al", "2c", 0.5, 0, 0.5]]}}, "notes_on_the_results": {"notes": ["Another state ties with parallel spins, which are shown by convention.", "The relaxed crystal is itself among the listed phases, one from Alexandria.", "The magnetic order is undecided, since the lowest states are too close to rank with confidence."]}, "run_times": {"relaxation_and_ground_state": ["The learned potential PET-MAD, first guess at the structure, which DFT may not use (5 atoms): 13 s on 4 vCPUs (AMD EPYC).", "r²SCAN single point, 3 runs (5 atoms, spin-polarised): from 4 s (120 k-points) to 17 s (1,152 k-points) on 4 vCPUs, summing to 35 s.", "r²SCAN single point (10 atoms, 576 k-points, spin-polarised): 11 s on 16 vCPUs (AMD EPYC).", "r²SCAN relaxation, 3 runs (5 atoms, 486 k-points): from 16 s (spin-polarised, 6 steps) to 21 s (spin-polarised, 5 steps) on 4 vCPUs (Intel Xeon), summing to 56 s.", "r²SCAN relaxation, 3 runs (10 atoms, spin-polarised): from 4 s (264 k-points, 5 steps) to 5 s (294 k-points, 7 steps) on one H100 GPU, summing to 14 s.", "r²SCAN single point, 12 runs (light settings): from 6 s (5 atoms, 560 k-points) to 22 s (10 atoms, 280 k-points, spin-polarised) on 4 vCPUs (AMD EPYC), summing to 2.9 min.", "r²SCAN single point, 5 runs (spin-polarised, light settings): from 5 s (10 atoms, 336 k-points) to 12 s (10 atoms, 378 k-points) on 16 vCPUs (AMD EPYC), summing to 38 s.", "r²SCAN single point with band energies (5 atoms, 1,152 k-points, bands at 432 k-points, spin-polarised): 22 s on 4 vCPUs (AMD EPYC 9R45).", "Together these used 33 vCPU-minutes and 14 s of an H100."]}}